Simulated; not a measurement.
{"material": "amorphous SiO₂/largely crystalline HfO₂ with an oxide layer of 50% Al and 50% Zr", "family": "dipole layers between amorphous silica and largely crystalline hafnia", "design": {"dopant": "Al", "codopant": "Zr", "share": 50}, "added_cations_1e14_per_cm2": {"Al": 3.63, "Zr": 3.63}, "method": "Learned potentials made this structure. NEP89 quenched the two films, and PET-MAD relaxed them, and then, with every mass set to 25 u, melted the middle of the stack at 5000 K, held it at 3200 K for 4.5 ps, cooled it to 1400 K in 9 ps and then to 100 K, and relaxed it. r²SCAN at 500 eV (PAW, Γ point, dipole correction) then relaxed it for up to 12 steps, towards 0.12 eV/Å. Atoms tagged 0 stayed where the potentials put them, and those tagged 2 moved as one body. The undoped stacks' and crystalline oxides' values were calculated beforehand in the DFT code, with the same PAW files. A threshold shift is the vacuum step of a blank, which is the same stack with a layer of HfO₂, less this stack's.", "check_against_measurements": "This method missed its check: for six elements, differences between mean shifts were 0.32 V off, where 0.25 was allowed and predicting no change gives 0.44. That supports a large change's direction, and not its size. The other quantities are unchecked. Measured with Al alone, in other stacks: +40 mV for each 10¹⁴/cm² (Suarez-Segovia et al., IEEE Electron Device Letters), and +0.12 V for 0.56 nm of its oxide (Zheng et al., IEEE Transactions on Electron Devices, 2022). No measured shift was compared for Zr.", "limits": "There is no silicon channel, gate metal or fixed charge, and the layer was put at the interface by hand. The potentials have no explicit long-range electrostatics. PET-MAD's energies favour large dipoles more than r²SCAN's do, so it probably exaggerates differences between layers. The slab's free faces can set its gap. The melt's height is fixed by an assumed volume for each oxide, which the added thickness mostly repeats.", "note": "This is one small glass. Its step scatters from glass to glass by 0.6 to 1.2 V, depending on the layer, so only the mean of many is a prediction. A state's shares are as the DFT code divides it among the atoms, and another division would give other shares.", "zero_of_the_shifts": "The blank only adds HfO₂ to HfO₂, which should shift nothing, yet its vacuum step lies 0.26 ± 0.05 V from that of the stack with no layer, for an unknown cause. So the zero of these shifts is unsure by about that much, and those from the blank were mostly more negative than the measured ones.", "threshold_shift_of_all_cells_V": {"mean": 0.092, "standard_error": 0.076, "cells": 128, "mean_from_the_stack_with_no_layer": 0.357}, "r2SCAN": {"vacuum_step_hafnia_less_silica_eV": -1.883, "slab_gap_eV": 4.036, "highest_filled_state_shares": {"O": 0.93, "Si": 0.02, "Hf": 0.03, "Zr": 0.0, "Al": 0.01}, "lowest_empty_state_shares": {"O": 0.36, "Si": 0.01, "Hf": 0.09, "Zr": 0.54, "Al": 0.0}, "threshold_shift_V": 0.466, "largest_force_left_eV_per_angstrom": 0.099, "dopants": {"Al": {"effective_coordination_number": 4.39, "oxygen_bond_angstrom": 1.807, "share_of_its_oxygens_on_Si": 0.5, "share_of_its_oxygens_on_Hf": 0.56}, "Zr": {"effective_coordination_number": 5.43, "oxygen_bond_angstrom": 2.092, "share_of_its_oxygens_on_Si": 0.26, "share_of_its_oxygens_on_Hf": 0.68}}, "Si_O_Si_bridges": 40, "oxygens_on_one_Si": 16, "O_O_bonds": 0}, "structure_from_the_learned_potentials": {"cell_angstrom": [10.5, 10.5, 29.0], "elements": "O O O O O O Si O O O O O Si Si O O Si O O Si O O Si Si O O O Si O Si Si O O O O O Si O O O Si O O Si Si Si O Si Si Si Si Si O O Si Si O O O O O Si O O Si O O O O O O O Hf O Hf Hf O Hf Hf Hf O Hf O O O O O O O Hf Hf O Hf Hf O O O O Hf O O O Hf O O O O Hf O O O O O Hf O O O Hf Hf Hf O Hf O O O Hf Hf O O O O O O O O O O Hf Hf O O O Hf O Zr Zr O O O O O Al O Al Al O O O O Zr Al Zr O O O O", "tags": "1101110100001111010000111111010101100110101000101111100111111001100000012111212122221221212121112122112121121112211121111222212211221222212111221111111111111111111111", "positions_angstrom": [[6.458, 2.075, 11.572], [1.503, 10.379, 12.354], [5.738, 10.232, 6.339], [3.51, 7.005, 18.063], [3.421, 5.937, 13.173], [4.39, 0.686, 10.695], [6.43, 6.566, 7.567], [9.267, 6.159, 10.955], [1.25, 0.537, 7.452], [0.655, 1.933, 5.332], [3.642, 8.702, 6.777], [6.142, 5.999, 9.089], [8.182, 0.38, 14.847], [4.813, 6.302, 9.998], [10.052, 1.328, 9.128], [6.112, 10.175, 12.444], [0.728, 7.141, 7.968], [2.238, 1.796, 9.514], [9.621, 7.134, 5.422], [8.644, 1.46, 8.307], [10.139, 5.967, 7.726], [3.02, 0.403, 5.659], [4.133, 7.332, 12.605], [3.022, 2.296, 13.618], [7.432, 7.911, 12.916], [8.952, 3.425, 11.579], [0.404, 8.233, 11.617], [8.451, 5.009, 11.772], [0.461, 9.756, 5.226], [6.357, 8.972, 13.468], [0.999, 1.764, 8.489], [3.862, 5.075, 10.427], [2.16, 6.698, 7.316], [0.919, 7.141, 9.538], [7.016, 4.595, 11.046], [4.944, 6.432, 6.853], [1.363, 0.512, 5.836], [7.749, 2.443, 9.298], [9.269, 0.289, 13.657], [7.773, 0.113, 8.08], [3.24, 0.494, 9.605], [8.379, 9.39, 5.91], [7.292, 1.687, 14.913], [7.14, 9.61, 6.967], [4.124, 10.233, 6.717], [3.674, 7.267, 7.488], [4.295, 1.427, 13.141], [10.28, 2.947, 6.317], [0.289, 6.726, 10.968], [8.149, 6.955, 14.053], [1.764, 9.119, 11.398], [7.519, 3.024, 10.805], [8.358, 5.507, 13.319], [0.056, 8.493, 7.373], [9.87, 8.713, 5.92], [5.322, 1.004, 11.968], [1.846, 1.472, 14.387], [1.2, 5.616, 11.635], [4.343, 4.655, 19.181], [7.008, 9.713, 17.845], [1.544, 9.005, 15.348], [9.252, 5.818, 6.37], [8.962, 2.128, 6.855], [5.183, 7.042, 11.416], [10.14, 4.284, 16.243], [9.746, 4.379, 5.726], [3.961, 7.389, 9.083], [6.796, 8.162, 7.631], [7.65, 5.815, 6.775], [4.055, 0.388, 8.21], [0.745, 3.134, 7.632], [2.279, 9.717, 9.969], [5.253, 6.73, 22.243], [8.595, 7.021, 20.027], [5.11, 10.491, 17.626], [8.489, 5.972, 18.259], [5.252, 2.846, 23.717], [6.85, 8.406, 19.642], [3.502, 4.142, 23.347], [1.72, 0.366, 18.514], [1.753, 2.846, 23.719], [7.004, 9.393, 23.344], [0.003, 0.363, 21.958], [7.002, 2.892, 21.762], [7.125, 6.927, 15.307], [5.255, 8.098, 23.714], [5.252, 0.038, 23.769], [1.759, 4.179, 19.8], [3.5, 2.891, 21.762], [1.884, 5.615, 18.394], [3.503, 9.392, 23.344], [8.78, 9.517, 19.732], [7.0, 4.142, 23.346], [0.039, 3.056, 19.544], [3.145, 4.379, 17.001], [4.888, 1.201, 16.179], [3.503, 0.364, 21.955], [7.085, 9.579, 14.848], [8.75, 6.728, 22.244], [0.006, 8.142, 21.758], [1.762, 9.477, 19.967], [8.762, 1.739, 20.046], [0.003, 9.39, 23.345], [1.776, 1.658, 20.125], [3.504, 5.614, 21.957], [0.124, 6.747, 18.363], [5.343, 2.076, 20.031], [1.752, 6.728, 22.242], [0.056, 1.511, 18.184], [8.975, 4.297, 19.561], [6.908, 4.656, 18.408], [8.753, 8.097, 23.715], [8.752, 0.039, 23.773], [7.195, 3.018, 19.598], [0.782, 4.289, 15.1], [4.225, 6.327, 15.705], [0.003, 2.89, 21.764], [8.831, 0.329, 18.17], [10.49, 8.314, 19.661], [3.504, 2.973, 19.707], [9.46, 5.768, 16.382], [5.254, 1.479, 22.244], [3.504, 8.141, 21.76], [1.752, 5.288, 23.77], [5.252, 5.288, 23.771], [2.642, 5.075, 15.074], [1.752, 1.478, 22.246], [8.754, 2.847, 23.719], [5.192, 8.812, 16.456], [5.249, 7.148, 20.199], [8.749, 5.288, 23.773], [7.001, 5.614, 21.957], [1.873, 6.922, 20.101], [7.006, 8.143, 21.759], [1.752, 8.096, 23.713], [7.005, 0.366, 21.956], [1.753, 0.037, 23.772], [3.543, 8.284, 19.701], [0.002, 4.142, 23.348], [6.575, 7.07, 17.985], [5.137, 9.62, 19.61], [8.67, 7.967, 17.26], [8.754, 1.479, 22.247], [0.0, 5.614, 21.959], [3.329, 8.06, 16.192], [10.41, 7.758, 16.29], [0.265, 9.446, 17.918], [9.562, 7.689, 14.487], [1.694, 6.562, 16.273], [5.657, 3.69, 16.496], [4.887, 8.238, 13.751], [6.984, 8.241, 16.527], [2.551, 3.356, 12.526], [2.745, 4.876, 11.74], [4.095, 2.738, 16.486], [8.845, 3.355, 16.255], [9.114, 0.086, 16.158], [7.301, 1.837, 17.889], [0.438, 4.145, 17.703], [5.144, 5.448, 17.542], [7.195, 2.745, 16.281], [0.679, 10.434, 14.096], [3.196, 9.573, 17.78], [3.289, 1.813, 18.004], [2.948, 8.23, 12.025], [3.56, 3.249, 14.85]]}, "structure_after_r2SCAN": {"cell_angstrom": [10.5, 10.5, 29.0], "elements": "O O O O O O Si O O O O O Si Si O O Si O O Si O O Si Si O O O Si O Si Si O O O O O Si O O O Si O O Si Si Si O Si Si Si Si Si O O Si Si O O O O O Si O O Si O O O O O O O Hf O Hf Hf O Hf Hf Hf O Hf O O O O O O O Hf Hf O Hf Hf O O O O Hf O O O Hf O O O O Hf O O O O O Hf O O O Hf Hf Hf O Hf O O O Hf Hf O O O O O O O O O O Hf Hf O O O Hf O Zr Zr O O O O O Al O Al Al O O O O Zr Al Zr O O O O", "tags": "1101110100001111010000111111010101100110101000101111100111111001100000012111212122221221212121112122112121121112211121111222212211221222212111221111111111111111111111", "positions_angstrom": [[6.607, 2.216, 11.614], [1.741, 10.524, 12.463], [5.738, 10.232, 6.339], [4.018, 7.335, 18.055], [3.711, 6.091, 13.208], [4.513, 0.865, 10.688], [6.43, 6.566, 7.567], [9.466, 6.242, 11.032], [1.25, 0.537, 7.452], [0.655, 1.933, 5.332], [3.642, 8.702, 6.777], [6.142, 5.999, 9.089], [8.57, 0.607, 14.769], [4.868, 6.374, 10.008], [10.058, 1.307, 9.121], [6.325, 10.278, 12.368], [0.728, 7.141, 7.968], [2.25, 1.816, 9.509], [9.621, 7.134, 5.422], [8.644, 1.46, 8.307], [10.139, 5.967, 7.726], [3.02, 0.403, 5.659], [4.404, 7.494, 12.632], [3.345, 2.458, 13.717], [7.765, 8.06, 12.928], [9.117, 3.497, 11.605], [0.647, 8.32, 11.681], [8.646, 5.088, 11.824], [0.461, 9.756, 5.226], [6.692, 9.143, 13.436], [0.999, 1.764, 8.489], [3.998, 5.128, 10.499], [2.16, 6.698, 7.316], [0.958, 7.201, 9.529], [7.213, 4.715, 11.075], [4.944, 6.432, 6.853], [1.363, 0.512, 5.836], [7.83, 2.504, 9.317], [9.596, 0.513, 13.542], [7.773, 0.113, 8.08], [3.327, 0.578, 9.634], [8.379, 9.39, 5.91], [7.745, 1.943, 14.935], [7.14, 9.61, 6.967], [4.124, 10.233, 6.717], [3.674, 7.267, 7.488], [4.526, 1.492, 13.19], [10.28, 2.947, 6.317], [0.477, 6.831, 11.014], [8.49, 7.103, 14.067], [1.974, 9.241, 11.527], [7.679, 3.131, 10.819], [8.583, 5.617, 13.376], [0.056, 8.493, 7.373], [9.87, 8.713, 5.92], [5.49, 1.112, 11.946], [2.198, 1.673, 14.564], [1.413, 5.75, 11.7], [4.835, 5.044, 19.184], [7.513, 10.012, 17.776], [1.915, 9.222, 15.36], [9.252, 5.818, 6.37], [8.962, 2.128, 6.855], [5.333, 7.192, 11.358], [10.626, 4.527, 16.292], [9.746, 4.379, 5.726], [3.961, 7.389, 9.083], [6.796, 8.162, 7.631], [7.65, 5.815, 6.775], [4.055, 0.388, 8.21], [0.745, 3.134, 7.632], [2.46, 9.771, 10.077], [5.797, 7.157, 22.25], [9.127, 7.402, 20.041], [5.596, 10.778, 17.562], [8.977, 6.298, 18.31], [5.796, 3.273, 23.723], [7.363, 8.786, 19.633], [4.046, 4.569, 23.353], [2.243, 0.714, 18.507], [2.297, 3.274, 23.725], [7.548, 9.82, 23.35], [0.547, 0.79, 21.964], [7.546, 3.319, 21.768], [7.526, 7.147, 15.37], [5.799, 8.525, 23.721], [5.796, 0.465, 23.775], [2.281, 4.544, 19.824], [4.045, 3.318, 21.768], [2.405, 5.954, 18.409], [4.047, 9.82, 23.35], [9.286, 9.886, 19.689], [7.544, 4.569, 23.353], [0.568, 3.393, 19.544], [3.662, 4.652, 17.03], [5.392, 1.492, 16.131], [4.047, 0.791, 21.961], [7.462, 9.817, 14.775], [9.295, 7.155, 22.251], [0.55, 8.57, 21.764], [2.295, 9.855, 19.964], [9.308, 2.112, 20.069], [0.547, 9.817, 23.352], [2.306, 2.036, 20.113], [4.048, 6.042, 21.964], [0.636, 7.084, 18.37], [5.876, 2.473, 20.066], [2.296, 7.155, 22.248], [0.562, 1.836, 18.176], [9.503, 4.647, 19.554], [7.41, 4.964, 18.405], [9.297, 8.524, 23.722], [9.296, 0.466, 23.78], [7.731, 3.34, 19.593], [1.24, 4.562, 15.127], [4.68, 6.586, 15.705], [0.548, 3.317, 21.771], [9.375, 0.613, 18.088], [11.015, 8.67, 19.646], [4.035, 3.347, 19.707], [9.909, 5.989, 16.457], [5.798, 1.906, 22.25], [4.048, 8.568, 21.766], [2.296, 5.715, 23.776], [5.796, 5.715, 23.777], [3.103, 5.305, 15.118], [2.296, 1.905, 22.252], [9.298, 3.275, 23.725], [5.658, 9.066, 16.444], [5.773, 7.553, 20.214], [9.293, 5.715, 23.779], [7.545, 6.041, 21.963], [2.399, 7.307, 20.099], [7.55, 8.57, 21.765], [2.296, 8.524, 23.72], [7.549, 0.793, 21.962], [2.298, 0.465, 23.778], [4.063, 8.64, 19.686], [0.546, 4.569, 23.354], [7.064, 7.39, 18.026], [5.644, 9.996, 19.56], [9.158, 8.258, 17.239], [9.299, 1.907, 22.254], [0.544, 6.042, 21.965], [3.791, 8.334, 16.16], [10.86, 7.96, 16.239], [0.746, 9.805, 17.928], [9.937, 7.789, 14.475], [2.176, 6.821, 16.297], [6.164, 3.98, 16.493], [5.244, 8.366, 13.756], [7.447, 8.508, 16.535], [2.809, 3.473, 12.621], [2.927, 4.988, 11.83], [4.614, 3.023, 16.486], [9.376, 3.544, 16.284], [9.608, 0.294, 16.03], [7.812, 2.125, 17.9], [0.977, 4.437, 17.721], [5.652, 5.762, 17.514], [7.694, 3.014, 16.291], [0.967, 10.697, 14.212], [3.664, 9.892, 17.724], [3.871, 2.121, 18.024], [3.183, 8.418, 12.209], [3.986, 3.456, 14.868]]}, "run_times": ["melt and quench of 2 cells with the learned potential PET-MAD, 64 runs (166 atoms): 2,160 to 4,729 s each on 4 vCPUs (Intel Xeon).", "r²SCAN relaxation, 128 runs (166 atoms): 83 to 837 s each on 16 vCPUs (AMD EPYC, Intel Xeon).", "HSE06 single point, 4 runs (166 atoms): 379 to 714 s each on 16 vCPUs (AMD EPYC, Intel Xeon)."]}